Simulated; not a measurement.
{"formula": "CaEuP2O7", "space_group": "P-1", "property": "orbital make-up of the electronic states", "method": {"name": "r²SCAN, with Löwdin's projections of the states", "program": "our DFT code", "known_error": "In our tests on 61 crystals, our DFT code and VASP agreed within 0.05 eV on a centre and 1 point on a share nine times in ten, but another choice of orbitals often changes a share by 10 to 60% of itself, and typically moves a centre by 0.1 eV, or by 0.3 for an early metal's d and 0.7 for a metal's p."}, "notes": ["Our DFT code projects the states on free atoms' orbitals, made orthogonal by Löwdin's method, and our own script averages over energy, so counts and shares are approximate.", "A shell's centre is the mean energy of the middle 80% of its filled states, over all its element's atoms, and its marks are the means around their 10% and 90% points. Its count includes its share of the bonds, so a formally empty shell has one too.", "Energies are from the valence-band top, and states are counted down to −12 eV. A shell may have gaps between its marks, so its centre is a mean and needn't be a level. Weight in a distant band can pull a mark far out, and the centre too.", "The shares of the highest filled and the lowest empty state are means over any states that are degenerate with them. Those within 0.3 eV can differ, since a flatter band nearby can outweigh that state.", "The empty d shell of Ca is projected on for the shares, and not for the counts.", "The d shells of Ca and Eu are wide enough to take in part of the neighbours' states, so their weight in the filled states can be too high.", "These states are calculated without spin–orbit coupling, which would split Eu 4f.", "The remaining notes are on the crystal's structure and ground state.", "r²SCAN can make the volume of a compound of divalent Eu 5% too small.", "r²SCAN puts europium's filled 4f states too high, so the real gap may be much wider than r²SCAN's.", "r²SCAN can choose the wrong magnetic order, or give one to a crystal that really has none."], "caution": "Some of these results are doubtful; see the notes after them.", "values": {"filled_shells": {"Eu 5d": {"electrons_per_atom": 0.7, "centre_eV": -7.72, "lower_mark_eV": -10.4, "upper_mark_eV": -5.4}, "Eu 4f": {"electrons_per_atom": 7.0, "centre_eV": -0.06, "lower_mark_eV": -0.1, "upper_mark_eV": 0.0}, "P 3p": {"electrons_per_atom": 1.0, "centre_eV": -9.45, "lower_mark_eV": -10.6, "upper_mark_eV": -7.2}, "O 2p": {"electrons_per_atom": 4.9, "centre_eV": -7.29, "lower_mark_eV": -10.2, "upper_mark_eV": -5.4}}, "shares_within_0.3_eV_of_the_valence_band_top_percent": {"Eu 4f": 99}, "shares_within_0.3_eV_of_the_conduction_band_bottom_percent": {"Eu 5d": 13, "Ca 3d": 6, "O 2p": 4, "Eu 4f": 1, "the rest": 76}, "shares_of_the_highest_filled_state_percent": {"Eu 4f": 98, "O 2p": 1, "the rest": 1}, "shares_of_the_lowest_empty_state_percent": {"Eu 5d": 7, "Ca 3d": 4, "O 2p": 2, "Eu 4f": 2, "the rest": 85}, "other_spins_edge_below_the_valence_band_top_eV": 4.83, "other_spins_edge_above_the_conduction_band_bottom_eV": 0.18, "top_and_bottom_have_opposite_spins": false}, "structure": {"cell": {"a": 6.833, "b": 6.828, "c": 6.872, "alpha": 65.29, "beta": 84.23, "gamma": 88.32}, "sites": [["Ca", "2i", 0.1524, 0.2664, 0.1012], ["Eu", "2i", 0.3695, 0.697, 0.2666], ["P", "2i", 0.1396, 0.1831, 0.6314], ["P", "2i", 0.3563, 0.7739, 0.7652], ["O", "2i", 0.0636, 0.9081, 0.261], ["O", "2i", 0.1366, 0.3528, 0.4027], ["O", "2i", 0.1928, 0.6495, 0.9433], ["O", "2i", 0.2575, 0.9851, 0.5993], ["O", "2i", 0.2543, 0.2439, 0.7757], ["O", "2i", 0.4336, 0.6539, 0.6338], ["O", "2i", 0.4842, 0.1584, 0.133]], "relaxed_in": "r²SCAN", "starting_structure": "a guess, made by putting other elements into another crystal's structure, and relaxing or resizing it with learned potentials"}, "ground_state": {"method": "r²SCAN", "program": "our DFT code", "energy_above_hull_meV_per_atom": 9, "magnetic_order": "ferromagnetic", "kind_of_order_is_decided_in_this_method": false}, "notes_on_the_results": {"notes": ["What a shell has below the lowest energy that is counted, as in the 2s bands of N, O and F, is left out, so its count can be short. That limit may run through a band here, so the marks and centres of P 3p and O 2p may depend on it.", "The rest of the states lies in shells that aren't named, such as most elements' outer s, or in no orbital, as between the atoms. At the conduction-band bottom it is so large that the named shells are a poor description. Most metals' empty p shells aren't projected on, so their neighbours' counts and shares take in part of that weight.", "The remaining notes are on the crystal's structure and ground state.", "Going by its formulas, the lowest mixture of competing phases holds more trivalent Eu than the crystal does. r²SCAN binds that ion too weakly, and so puts the crystal too low against that mixture.", "The magnetic order is undecided, since the lowest states are too close to rank with confidence.", "The gap depends on the order: in r²SCAN and on the same k-points, another state, with opposed spins and no net moment, has a gap that is 0.08 eV wider."]}, "run_times": {"this_property": ["Our DFT code, r²SCAN single point with density of states, 2 runs (22 atoms, 4×4×4 k-mesh, 648-point k-mesh for the density of states, spin-polarised): 3.1 to 4.5 min each on 16 vCPUs (Intel Xeon).", "Of these, the runs added for the analysis of the shells (methods run: r²SCAN) used 73 vCPU-minutes.", "Of these, the runs added for the analysis of the band edges (methods run: r²SCAN) used 50 vCPU-minutes.", "A calculation may also rest on runs that weren't added for it."]}}